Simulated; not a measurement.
{"formula": "K3LiU2S6", "space_group": "C2/m", "property": "orbital make-up of the electronic states", "method": {"name": "r²SCAN+rVV10, with Löwdin's projections of the states", "program": "our DFT code", "known_error": "In our tests on 61 crystals, our DFT code and VASP agreed within 0.05 eV on a centre and 1 point on a share nine times in ten, but another choice of orbitals often changes a share by 10 to 60% of itself, and typically moves a centre by 0.1 eV, or by 0.3 for an early metal's d and 0.7 for a metal's p."}, "notes": ["Our DFT code projects the states on free atoms' orbitals, made orthogonal by Löwdin's method, and our own script averages over energy, so counts and shares are approximate.", "A shell's centre is the mean energy of the middle 80% of its filled states, over all its element's atoms, and its marks are the means around their 10% and 90% points. Its count includes its share of the bonds, so a formally empty shell has one too.", "Energies are from the Fermi level, and states are counted down to −12 eV, or −17 for K 3p, U 6d and S 3p. A shell may have gaps between its marks, so its centre is a mean and needn't be a level. Weight in a distant band can pull a mark far out, and the centre too.", "In reality the 5f states of U are much changed by spin–orbit coupling and by correlation, which are left out, so their figures are only a rough guide.", "Densities of states are of both spins, and are converged to about 5%, except beside narrow peaks and in dips. Those at the Fermi level are averaged over about 0.1 eV, so beside a steep edge they take in its tail.", "The empty d shell of K isn't projected on, though those of Ca, Sr and Ba are. So the other atoms' figures take in part of that weight, and can read up to about a fifth higher than they would beside one of those three.", "The rest of the states lies in shells that aren't named, such as most elements' outer s, or in no orbital, as between the atoms. Most metals' empty p shells aren't projected on, so their neighbours' counts and shares take in part of that weight.", "The d shell of U is wide enough to take in part of the neighbours' states, so its weight in the filled states and at the Fermi level can be too high.", "The remaining notes are on the crystal's structure and ground state.", "A partly filled 5f shell has several states in r²SCAN, and a calculation can end in one that is up to 0.1 eV per atom above the lowest, with another gap and another ranking of the magnetic orders.", "The ground state's moments on uranium are the spins alone, without the orbital moments that spin–orbit coupling brings. The real moments on uranium, and their order, may be quite different, or they may vanish.", "r²SCAN puts the filled 5f levels of uranium too high and the empty ones too low, which can close a gap, and then makes its magnetic order unreliable.", "The ground state's two gaps alone don't show whether spin–orbit coupling has inverted the bands.", "r²SCAN+rVV10 can give a metal moments that are too large, or that the real one lacks, and can choose the wrong order."], "caution": "The crystal's structure or ground state is in some doubt; see the notes after the results.", "values": {"filled_shells": {"K 3p": {"electrons_per_atom": 6.0, "centre_eV": -14.48, "lower_mark_eV": -14.7, "upper_mark_eV": -14.2}, "U 6d": {"electrons_per_atom": 2.4, "centre_eV": null, "lower_mark_eV": null, "upper_mark_eV": -2.8}, "U 5f": {"electrons_per_atom": 2.9, "centre_eV": -1.21, "lower_mark_eV": -2.9, "upper_mark_eV": -0.3}, "S 3p": {"electrons_per_atom": 4.7, "centre_eV": -3.12, "lower_mark_eV": -4.2, "upper_mark_eV": -2.3}}, "states_at_the_fermi_level_per_eV_per_atom": 0.18, "mean_states_per_eV_per_atom_in_ranges_from_the_fermi_level": {"−1.5 to 0 eV": 0.22, "−0.3 to 0 eV": 0.19, "0 to 0.3 eV": 0.2, "0 to 1.5 eV": 0.78}, "shares_at_the_fermi_level_percent": {"U 5f": 81, "S 3p": 10, "U 6d": 6, "the rest": 3}, "states_at_the_fermi_level_per_eV_per_atom_of_its_element": {"U 6d": 0.059, "U 5f": 0.86, "S 3p": 0.035}}, "structure": {"cell": {"a": 6.991, "b": 12.11, "c": 7.584, "beta": 107.71}, "sites": [["K", "2a", 0, 0, 0], ["K", "4g", 0, 0.341, 0], ["Li", "2d", 0, 0.5, 0.5], ["U", "4h", 0, 0.1672, 0.5], ["S", "4i", 0.2205, 0, 0.7002], ["S", "8j", 0.2423, 0.3255, 0.7045]], "relaxed_in": "r²SCAN+rVV10", "starting_structure": "a calculated one from the Alexandria database"}, "ground_state": {"method": "r²SCAN+rVV10", "program": "our DFT code", "energy_above_hull_meV_per_atom": 1, "magnetic_order": "ferromagnetic", "kind_of_order_is_decided_in_this_method": false}, "notes_on_the_results": {"notes": ["Part of U 6d lies far down, among the s bands, which pull its lower mark down to −12.9 eV, and can pull its centre too, which comes out at −5.16 eV, so neither is given as a value.", "Within 1.5 eV of the Fermi level the density of states, per eV and atom and averaged over about 0.1 eV, is highest (2.70) at +1.40 eV. Unaveraged, it is under 0.002, as in a gap or a very light band, from about −2.08 to −0.93 eV.", "The remaining notes are on the crystal's structure and ground state.", "The magnetic order is undecided, since the lowest states are too close to rank with confidence.", "The ground state's bands, in r²SCAN+rVV10, touch or overlap only slightly, and that functional can close a real gap."]}, "run_times": {"this_property": ["Our DFT code, r²SCAN+rVV10 single point with density of states (12 atoms, 180 k-points, 1,089-point k-mesh for the density of states, spin-polarised): 2.8 min on 16 vCPUs (Intel Xeon)."]}}